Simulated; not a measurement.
{"formula": "FeRh3", "space_group": "I4/mmm", "property": "relaxed structure and formation energy", "method": {"name": "r²SCAN", "program": "dft", "known_error": "On magnetic metals in our tests, it missed measured formation enthalpies by 0.08 eV per atom and volumes by 2% on average. Its competing phases and elements may have used any of our builds. Put on one zero, their energies agreed within 0.13 meV per atom in nine of ten, but about one magnetic run in fifty ended in another state."}, "notes": ["A learned potential took the relaxation's first steps, and DFT finished it. No distortion of lower symmetry was looked for, except any that an order of spins or orbitals brings, so the crystal may be unstable against one.", "The hull is built from a list of measured and predicted phases of these elements, in the same method. Most of those were relaxed by a learned potential and then loosely by DFT, which in a few left the potential's cell as it was.", "In our tests the cohesive energies of 22 transition metals missed by 0.4 eV per atom on average, and a compound carries its elements' errors in proportion.", "The states at the Fermi level are averaged over about 0.1 eV.", "A label such as Rh1 counts that element's sites, in the structure's order.", "The formation energy is relative to ferromagnetic bcc Fe and fcc Rh.", "r²SCAN puts the magnetic metals Cr, Fe and Co too low in energy beside many of their compounds, so one that has been made can seem unstable, most of all where that element is among its competing phases. In our tests, the formation energies of CoSb, Co₂P, Zr₂Co, HfCo₂, FeGe, FeSi and Cr₃Si lay about 0.1 to 0.2 eV per atom above measured ones, but those of Pt's alloys with Cr or Fe (CrPt₃, FePt, FePt₃ and Fe₃Pt) lay about as far below.", "r²SCAN can give a metal moments that are too large, or that the real one lacks, and can choose the wrong order."], "caution": "Some of these results are doubtful; see the notes after them.", "values": {"formation_energy_eV_per_atom": -0.094, "energy_above_hull_meV_per_atom": 27, "cohesive_energy_eV_per_atom": 5.34, "band_gap_eV": 0.0, "states_at_fermi_level_per_eV_per_atom": 0.72, "unenhanced_sommerfeld_coefficient_mJ_per_K2_per_mol_of_atoms": 1.7, "density_g_per_cm3": 11.25, "volume_Å3_per_atom": 13.46, "magnetic_order": "antiferromagnetic", "kind_of_order_is_decided_in_this_method": true, "net_moment_μB_per_formula_unit": 0.0, "dimensions_of_bonding": 3, "is_polar": false, "nearest_neighbours_Å": {"Fe–Rh": 2.67, "Rh–Rh": 2.67}, "neighbours": {"Fe": "12 Rh (8 at 2.67 and 4 at 2.68 Å) [cuboctahedron]", "Rh1": "8 Rh at 2.67 Å and 4 Fe at 2.68 Å [cuboctahedron]", "Rh2": "4 Fe at 2.67 Å and 8 Rh (4 at 2.67 and 4 at 2.68 Å) [cuboctahedron]"}, "shortest_distances_of_other_pairs_Å": {"Fe–Fe": 3.78}, "lowest_mixture_of_other_formulas": [{"formula": "FeRh7", "space_group": "Fm-3m", "share_of_atoms": 0.667, "formation_energy_eV_per_atom": -0.065, "structure_is_from": "Alexandria"}, {"formula": "FeRh", "space_group": "Pm-3m", "share_of_atoms": 0.333, "formation_energy_eV_per_atom": -0.235, "structure_is_from": "the Materials Project"}], "energy_above_that_mixture_meV_per_atom": 27}, "structure": {"cell": {"a": 3.784, "c": 7.518}, "sites": [["Fe", "2a", 0, 0, 0], ["Rh", "2b", 0, 0, 0.5], ["Rh", "4d", 0, 0.5, 0.25]], "relaxed_in": "r²SCAN", "before_relaxation": {"source": "a calculated one from the Open Quantum Materials Database", "space_group": "I4/mmm", "cell": {"a": 3.796, "c": 7.592}, "sites": [["Fe", "2a", 0, 0, 0], ["Rh", "2b", 0, 0, 0.5], ["Rh", "4d", 0, 0.5, 0.25]]}}, "notes_on_the_results": {"notes": ["Another structure of this formula, one from the Materials Project in space group P6_3/mmc, lies 6 meV per atom below the crystal. That structure has a formation energy of −0.101 eV per atom and 13.5 Å³ per atom, and is listed with 8 atoms in its primitive cell. On its own mesh of k-points, that structure's gap is zero in r²SCAN.", "The relaxed crystal is itself among the listed phases, one built by analogy with a form of FeIr₃.", "A non-collinear magnetic order, of which none was calculated, is likely to be lower."]}, "run_times": {"relaxation_and_ground_state": ["The learned potential PET-OMat, first guess at the structure, which DFT may not use (4 atoms): 10 s on 4 vCPUs (AMD EPYC).", "r²SCAN single point, 7 runs: from 9 s (4 atoms, 200 k-points, spin-polarised) to 38 s (8 atoms, 432 k-points, spin-polarised, light settings) on 4 vCPUs (Intel Xeon), summing to 2.4 min.", "r²SCAN single point, 6 runs (spin-polarised): from 9 s (8 atoms, 512 k-points, light settings) to 26 s (16 atoms, 432 k-points) on 16 vCPUs, summing to 89 s.", "r²SCAN relaxation (4 atoms, 800 k-points, spin-polarised, 5 steps): 20 s on 4 vCPUs (Intel Xeon).", "r²SCAN relaxation, 4 runs (spin-polarised): from 11 s (4 atoms, 3,888 k-points, 4 steps) to 35 s (16 atoms, 432 k-points, 4 steps) on 16 vCPUs (AMD EPYC), summing to 80 s.", "r²SCAN single point with band energies (16 atoms, 432 k-points, bands at 333 k-points, spin-polarised): 64 s on 16 vCPUs (AMD EPYC).", "Together these used 74 vCPU-minutes."]}}